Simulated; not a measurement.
{"formula": "YNb2Pd9", "space_group": "P4/mmm", "property": "magnetocrystalline anisotropy and orbital moments", "method": {"name": "r²SCAN with spin–orbit coupling, in the projected form, by second variation, summed by tetrahedra", "program": "dft", "known_error": "On 20 ferromagnetic metals in our tests, given their measured structures and orders, it had the measured easy direction for 16 and the anisotropy constant within a factor of two for 10, but another order can reverse its sign. r²SCAN has no unique form for spins that can tilt. On 60 random magnets with small cells, in the DFT code but with smearing, older PAW data and coarser k-meshes, the spin–orbit part in its multicollinear form, which we trust less, differed from the projected form's by a median of 21%, and had the other sign for 6. In the projected form, second variation came within 10% of self-consistent runs for 56 of the 58 of those that had both."}, "notes": ["The anisotropy is for 0 K, and includes the dipolar energy. We haven't tested the orbital moments against measurements.", "An element's sites are numbered as they come in the structure."], "caution": "The crystal's structure or ground state is in some doubt; see the notes after the results.", "structure": {"cell": {"a": 3.986, "c": 12.018}, "sites": [["Y", "1a", 0, 0, 0], ["Nb", "2g", 0, 0, 0.3342], ["Pd", "1c", 0.5, 0.5, 0], ["Pd", "2e", 0, 0.5, 0.5], ["Pd", "2h", 0.5, 0.5, 0.3395], ["Pd", "4i", 0, 0.5, 0.1788]], "relaxed_in": "r²SCAN", "starting_structure": "a calculated one from the Alexandria database"}, "values": {"anisotropy_constant_MJ_per_m3": 0.17, "anisotropy_energy_meV_per_magnetic_atom": 0.1, "easy_axis": "c", "direction_is_clear_of_the_k_point_error": true, "spin_magnetisation_T": 0.07, "orbital_moments_μB": {"spins along c": {"Nb": -0.04}, "spins along a": {"Nb": -0.03}}}, "ground_state": {"method": "r²SCAN", "program": "dft", "energy_above_hull_meV_per_atom": 62, "magnetic_order": "ferromagnetic", "kind_of_order_is_decided_in_this_method": false}, "notes_on_the_results": {"notes": ["Spin–orbit coupling is added to the collinear state by second variation. In r²SCAN the spin moments within atomic spheres are Nb 0.41, Pd2 0.04 μB.", "The easy axis is c. Spins at right angles to it, along a, cost 0.102 meV per magnetic atom more, so K = 0.172 MJ/m³, to within about 0.052 from the k-points and how they are summed.", "In meV per magnetic atom, the energy along a less that along c is made of +0.041 from spin–orbit coupling in second variation with smearing, +0.062 from removing the smearing and −0.001 from the dipolar fields between the atoms (without a sample's shape). Half the change in each element's spin–orbit energy is Y −0.003, Nb −0.001, Pd +0.044. That splits what two elements cause together equally between them, and would add up to the first part if second order were exact. The shares leave out what removing the smearing adds, so they are at best a rough guide to which element causes the anisotropy.", "Orbital moments are means over a site's atoms, projected on orthogonalised (Löwdin) atomic orbitals, in second variation, and positive where parallel to the atom's spin.", "The anisotropy field 2|K|/M would be 5.8 T and the hardness 6.28, but no field, magnetic hardness or energy product is given as a value where μ₀M is under 0.2 T.", "The dipolar part is summed over the spin density of the run without spin–orbit coupling. It leaves out each atom's field on itself, taking an atom to be all the points that lie nearest to it.", "In its projected form, r²SCAN sees the spin density only along the direction that is being tested, so a tilt of the spins away from that direction has no exchange field.", "The finest k-mesh has 5,400 points. The directions' energies are summed on it by tetrahedra, which have no smearing but converge more slowly with the k-mesh. The density, the spin and orbital moments and the elements' shares have a Gaussian smearing of 0.1 eV. The PAW data and the cutoff, of 429 eV, are the defaults of the DFT code.", "The remaining notes are on the crystal's structure and ground state.", "The magnetic order is undecided, since the lowest states are too close to rank with confidence. DFT often gives a metal weak moments that the real one lacks, so this one's may not be real."]}, "run_times": {"this_property": ["r²SCAN single point (12 atoms, 200 k-points, spin-polarised): 76 s on 4 vCPUs (Intel Xeon).", "NumPy and SciPy, dipolar sum over the spin density: 13 s on 4 vCPUs (Intel Xeon).", "r²SCAN single point with force-theorem magnetic anisotropy, continued from the converged state, 2 runs (12 atoms, 200 k-points, spin-polarised): 9.5 min (1,600-point k-mesh for the non-self-consistent bands) and 15 min (5,400-point k-mesh for the non-self-consistent bands) on 4 vCPUs (Intel Xeon).", "Together these used 1.7 vCPU-hours."]}}